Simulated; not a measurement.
{"formula": "RbZrS2F", "space_group": "P2_1/m", "property": "orbital make-up of the electronic states", "method": {"name": "r²SCAN+rVV10, with Löwdin's projections of the states", "program": "our DFT code", "known_error": "In our tests on 61 crystals, our DFT code and VASP agreed within 0.05 eV on a centre and 1 point on a share nine times in ten, but another choice of orbitals often changes a share by 10 to 60% of itself, and typically moves a centre by 0.1 eV, or by 0.3 for an early metal's d and 0.7 for a metal's p."}, "notes": ["Our DFT code projects the states on free atoms' orbitals, made orthogonal by Löwdin's method, and our own script averages over energy, so counts and shares are approximate.", "A shell's centre is the mean energy of the middle 80% of its filled states, over all its element's atoms, and its marks are the means around their 10% and 90% points. Its count includes its share of the bonds, so a formally empty shell has one too.", "What a shell has below the lowest energy that is counted, as in the 2s bands of N, O and F, is left out, so its count can be short.", "Energies are from the valence-band top, and states are counted down to −12 eV, or −17 for Rb 4p. A shell may have gaps between its marks, so its centre is a mean and needn't be a level. Weight in a distant band can pull a mark far out, and the centre too.", "The shares of the highest filled and the lowest empty state are means over any states that are degenerate with them. Those within 0.3 eV can differ, since a flatter band nearby can outweigh that state.", "The rest of the states lies in shells that aren't named, such as most elements' outer s, or in no orbital, as between the atoms. Most metals' empty p shells aren't projected on, so their neighbours' counts and shares take in part of that weight.", "These states are calculated without spin–orbit coupling, which would split Rb 4p.", "The remaining notes are on the crystal's structure and ground state.", "The gap in r²SCAN+rVV10 is typically 20 to 30% too narrow, by our tests."], "structure": {"cell": {"a": 7.797, "b": 3.754, "c": 8.766, "beta": 108.17}, "sites": [["Rb", "2e", 0.1994, 0.25, 0.3003], ["Zr", "2e", 0.3321, 0.25, 0.823], ["S", "2e", 0.6525, 0.25, 0.3633], ["S", "2e", 0.6786, 0.25, 0.9688], ["F", "2e", 0.0629, 0.25, 0.7609]], "relaxed_in": "r²SCAN+rVV10", "starting_structure": "a calculated one from the Alexandria database"}, "values": {"filled_shells": {"Rb 4p": {"electrons_per_atom": 6.0, "centre_eV": -9.57, "lower_mark_eV": -9.9, "upper_mark_eV": -9.4}, "Zr 4d": {"electrons_per_atom": 2.3, "centre_eV": -3.14, "lower_mark_eV": -9.2, "upper_mark_eV": -1.0}, "S 3p": {"electrons_per_atom": 4.8, "centre_eV": -1.57, "lower_mark_eV": -3.0, "upper_mark_eV": -0.5}, "F 2p": {"electrons_per_atom": 5.6, "centre_eV": -4.56, "lower_mark_eV": -5.0, "upper_mark_eV": -3.7}}, "shares_within_0.3_eV_of_the_valence_band_top_percent": {"S 3p": 95, "Zr 4d": 2, "F 2p": 1, "the rest": 3}, "shares_within_0.3_eV_of_the_conduction_band_bottom_percent": {"Zr 4d": 73, "S 3p": 17, "the rest": 10}, "shares_of_the_highest_filled_state_percent": {"S 3p": 95, "Zr 4d": 2, "F 2p": 1, "the rest": 2}, "shares_of_the_lowest_empty_state_percent": {"Zr 4d": 72, "S 3p": 15, "the rest": 13}}, "ground_state": {"method": "r²SCAN+rVV10", "program": "our DFT code", "energy_above_hull_meV_per_atom": 0, "magnetic_order": "none"}, "notes_on_the_results": {"notes": ["The highest energy at which Rb 4p holds most of the states is −9.34 eV, and the next band begins 4.20 eV above that."]}, "run_times": {"this_property": ["Our DFT code, r²SCAN+rVV10 single point with density of states (10 atoms, 84 k-points, 840-point k-mesh for the density of states): 28 s on 16 vCPUs (Intel Xeon)."]}}